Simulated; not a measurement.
{"formula": "BaMnZnP", "space_group": "P4/nmm", "property": "Bader charges", "method": {"name": "r²SCAN+rVV10, with Bader's analysis of the density", "program": "our DFT code", "known_error": "In our tests on over 100 crystals, our DFT code's and VASP's mean charges of an element differed by 0.01 e in the median, and by about 0.3 e at most, in perchlorates, where our DFT code's match a calculation with all the electrons."}, "notes": ["A Bader charge is not an oxidation state: in a salt it's usually smaller, and in an alloy it also counts how the atoms share the space.", "Our own script averages the atoms' charges, and gives any maximum of the density on a bond between two like atoms of a non-metal or metalloid to those atoms.", "Electrons between the atoms, as in an electride, count as an atom's unless the density has a maximum there.", "The remaining notes are on the crystal's structure and ground state.", "r²SCAN+rVV10 can give a metal moments that are too large, or that the real one lacks, and can choose the wrong order."], "values": {"mean_charges_e": {"Ba": 1.22, "Mn": 0.77, "Zn": -0.44, "P": -1.55}, "mean_basin_volumes_Å3": {"Ba": 28.3, "Mn": 12.6, "Zn": 27.8, "P": 26.6}}, "structure": {"origin_choice": 2, "cell": {"a": 3.974, "c": 12.067}, "sites": [["Ba", "2c", 0.25, 0.25, 0.2574], ["Mn", "2a", 0.75, 0.25, 0], ["Zn", "2b", 0.75, 0.25, 0.5], ["P", "2c", 0.25, 0.25, 0.8841]], "relaxed_in": "r²SCAN+rVV10", "starting_structure": "a calculated one from the Alexandria database"}, "ground_state": {"method": "r²SCAN+rVV10", "program": "our DFT code", "energy_above_hull_meV_per_atom": 129, "magnetic_order": "antiferromagnetic"}, "run_times": {"this_property": ["Our DFT code, r²SCAN+rVV10 single point with Bader charges (8 atoms, 486 k-points, spin-polarised): 32 s on 16 vCPUs (AMD EPYC)."]}}